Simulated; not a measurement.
{"formula": "Pd5SnP", "space_group": "P4/mmm", "property": "surface energy and work function", "of": {"face": "(0 0 1)", "terminations": ["2 Pd, with P at 1.40 Å beneath it as cut", "PdSn, with 2 Pd at 2.08 Å beneath it as cut"]}, "method": {"name": "r²SCAN on a slab", "program": "dft", "known_error": "In our r²SCAN tests, work functions were 0.2 eV too low on average and up to 0.7 (37 faces of 16 crystals), and five elements' mean surface energies within 21% of measurement; compounds' are untested."}, "notes": ["The surface stress is rough: in our test on one face of a metal, it went from 0.8 to 1.9 N/m with the mesh and the thickness.", "The cut breaks 25.5 Pd–Pd (2.87 Å) and 25.5 Pd–Sn (2.87 Å) bonds per nm², for the two new faces together.", "The slab's two sides differ, so its energy and stress are their means, and any pair of numbers is in the order of the terminations.", "The slab is bare and stoichiometric. A learned potential (PET-OMat) chose its cut and starting positions, from which r²SCAN relaxed it, with its middle held. A reconstruction may have been missed, and no other thickness was tried.", "The values leave out spin–orbit coupling."], "values": {"mean_surface_energy_J_per_m2": 1.29, "work_function_eV": [4.92, 4.42], "mean_tensile_surface_stress_averaged_over_directions_N_per_m": 2.1, "outer_atoms_move_out_from_slab_middle_A": [{"Pd": -0.21}, {"Pd": 0.01, "Sn": -0.01}]}, "structure": {"cell": {"a": 3.958, "c": 6.969}, "sites": [["Pd", "1a", 0, 0, 0], ["Pd", "4i", 0, 0.5, 0.2989], ["Sn", "1c", 0.5, 0.5, 0], ["P", "1b", 0, 0, 0.5]], "relaxed_in": "r²SCAN", "starting_structure": "a calculated one from the Materials Project", "slab": {"atoms": 28, "thickness_A": 13.9, "surface_cell": {"a": 5.6, "b": 5.6, "gamma": 90.0}}}, "ground_state": {"method": "r²SCAN", "program": "dft", "energy_above_hull_meV_per_atom": 0, "magnetic_order": "none"}, "notes_on_the_results": {"notes": ["Relaxing doubles the face's cell.", "Another cut of this face gives 1.33 J/m²."]}, "run_times": {"this_property": ["The learned potential PET-OMat, first guess at the structure, which DFT may not use (7 atoms): 9 s on 4 vCPUs (AMD EPYC).", "The learned potential PET-OMat, screening and relaxations of candidate slabs, 3 runs (at most 112 atoms): from 40 s (1 face) to 2.8 min (13 faces) on 16 vCPUs (AMD EPYC), summing to 4.1 min.", "r²SCAN relaxation in a fixed cell, 5 runs (cell with vacuum): from 34 s (28 atoms, 49 k-points, 5 steps) to 98 s (56 atoms, 30 k-points, 4 steps) on 16 vCPUs (AMD EPYC), summing to 4.4 min.", "r²SCAN single point, 7 runs: from 16 s (14 atoms, 10×10×10 k-mesh) to 1.9 min (56 atoms, 56 k-points, cell with vacuum) on 16 vCPUs (AMD EPYC), summing to 5.4 min.", "r²SCAN single point, 2 runs (7 atoms): 36 s (1,904 k-points) and 84 s (2,100 k-points) on 4 vCPUs (AMD EPYC).", "Together these used 3.9 vCPU-hours.", "These runs were for 5 cuts of its faces together."]}}